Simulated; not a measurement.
{"formula": "ErCoGa", "space_group": "Pnma", "property": "phonon-limited electrical resistivity", "method": {"name": "An attempt at harmonic phonons and their coupling to the electrons by linear response in r²SCAN, without spin–orbit coupling, and then at the Boltzmann equation, whose result our own script scales to the converged plasma energy", "program": "our DFT code", "known_error": "In our tests it gave 0.35 to 1.6 times the measured resistivities of 37 compounds, and typically 0.85 times, but no crystal in those tests has 4f moments."}, "notes": ["By Drude's formula, the resistivity is scaled from the plasma energy on the Fermi surface's mesh to the converged one. The mean free path isn't scaled, and its change with the mesh isn't given. With an eighth of the points on the mesh for the Fermi surface, the resistivity comes out within 1%, and the wire's differs by under 1%. The full mesh's density of states is within 3% of the converged one. The phonons' own mesh wasn't refined. At q = (0.5, 0, 0), q = (0.5, 0, 0.5), q = (0.5, 0.5, 0) and q = (0.5, 0.5, 0.5) in the reciprocal axes of the cell that is given, where a distortion would double the primitive cell, the phonons are merely interpolated, so an instability there could be missed.", "The 4f moments of Er, which would scatter the carriers too, are left out.", "The remaining notes are on the crystal's structure and ground state.", "Er is calculated as trivalent, with its 4f electrons held in the core, so their moment and levels are left out. Its PAW file is pslibrary's, regenerated with an added f projector that was set by agreement with VASP.", "r²SCAN puts the magnetic metals Cr, Fe and Co too low in energy beside many of their compounds, so one that has been made can seem unstable, most of all where that element is among its competing phases.", "r²SCAN can give a metal moments that are too large, or that the real one lacks, and can choose the wrong order."], "caution": "Some of these results are doubtful; see the notes after them.", "structure": {"cell": {"a": 7.095, "b": 4.377, "c": 6.77}, "sites": [["Er", "4c", 0.0209, 0.25, 0.1958], ["Co", "4c", 0.3451, 0.25, 0.9303], ["Ga", "4c", 0.1954, 0.25, 0.6047]], "relaxed_in": "r²SCAN", "starting_structure": "a measured one from the Crystallography Open Database"}, "values": {"resistivity_300K_microohm_cm": null}, "ground_state": {"method": "r²SCAN", "program": "our DFT code", "energy_above_hull_meV_per_atom": 14, "magnetic_order_without_4f_moments": "antiferromagnetic"}, "notes_on_the_results": {"notes": ["No value is given. The ground state has moments, which a run in PBEsol didn't keep, and this calculation is of the crystal without them.", "The run's numbers follow all the same. They may be far off.", "Our DFT code relaxed the crystal again in r²SCAN, where its volume is 3.2% smaller. Linear response gave its harmonic phonons and their coupling to the electrons, on a mesh that stands for a supercell 11 Å wide. The electrons' smearing of 0.4 eV, with which the phonons were calculated, can hide a weak charge-density wave. For the sums over the Fermi surface, the phonons and their coupling were interpolated onto a much denser mesh.", "By the Boltzmann equation, phonons give a perfect crystal 54.3 μΩ cm at 300 K, as the inverse of its mean conductivity. It is 78.3 along a, 54.7 along b and 41.3 along c.", "Carriers, in r²SCAN: a plasma energy of 2.68 eV, 0.60 states per eV per atom at the Fermi level, and a root mean square speed of 0.28 × 10⁶ m/s. The plasma energy is a root mean square over directions. It is 2.22 along a, 2.62 along b and 3.11 along c.", "Scattering: λ = 0.32, and λ_tr = 0.32 with each collision counted by how much it turns the current. Half of λ_tr comes from phonons under 15.0 meV. The lifetime, by Drude's formula, is 12.6 fs.", "In μΩ cm, the resistivity is 1207 λ_tr over the square of the plasma energy in eV, times 0.97 for how fully 300 K excites the phonons, and times 1.04 for the rest: the current favours the states that scatter least, and the bands change within kT of the Fermi level. With only the temperature and the phonons' excitation changed, as in Ziman's formula, it rises by 0.356% per K at 300 K, and falls to 9.33 μΩ cm at 77 K, where that formula errs high. Half of the resistivity at 77 K comes from phonons under 12.2 meV.", "The mean free path, weighted by the current, is 4.17 nm. A square wire 8 nm wide along c, the best of three directions at right angles, would have 58.0 μΩ cm, if its walls scatter every electron diffusely. Wires in other directions may differ: in our two tests on cubic metals, they gave up to 7% more in NiAl, and about twice as much in ReO₃."]}, "run_times": {"this_property": ["Our DFT code, r²SCAN single point, 2 runs (12 atoms): 8 s (48 k-points) and 62 s (400 k-points) on 4 vCPUs (Intel Xeon).", "Our DFT code, r²SCAN relaxation (12 atoms, 180 k-points, 6 steps): 9 s on 16 vCPUs (AMD EPYC).", "Our DFT code, r²SCAN DFPT electron–phonon coupling with its ground state, Boltzmann resistivity and Eliashberg equations (12 atoms, 216 k-points, 8-point q-mesh, 4,096-point fine k- and q-mesh): 1.7 h on 60 vCPUs (Intel Xeon).", "Together these used 102 vCPU-hours."]}}